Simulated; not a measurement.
{"formula": "Sc2P", "space_group": "Pnma", "property": "electric field gradients and quadrupole couplings", "method": {"name": "r²SCAN", "program": "dft", "known_error": "In our tests on 74 crystals, none a known magnet or with a U, 83 quadrupole couplings lay typically 10% from the measured ones, but small ones can be far off, and in four salts with nearly degenerate d orbitals Fe's Mössbauer splittings were mostly 1.6 to 3 times too large."}, "notes": ["The gradients are for atoms at rest. Vzz is the tensor's principal value of largest size. A coupling is the size of eQVzz/h, for the isotope's tabulated quadrupole moment Q (Stone, IAEA, INDC(NDS)-0833, 2021). A site's number counts its element's sites in the structure's order.", "The gradients are those of the magnetic state, whose order, uneven filling of the orbitals or slight distortion can give a site a gradient or an asymmetry that the structure's symmetry forbids. Where it makes a site's atoms differ, the largest is given. An NQR line leaves out the hyperfine field of that order, which would split it."], "caution": "Some of these results are doubtful; see the notes after them.", "values": {"sites": {"Sc1": {"Vzz_1e21_V_per_m2": -1.58, "asymmetry": 0.07, "Vzz_axis": "at 86° to its shortest bond (to P)", "isotope": "45Sc", "quadrupole_coupling_size_MHz": 8.38, "highest_NQR_line_MHz": 1.8}, "Sc2": {"Vzz_1e21_V_per_m2": -1.61, "asymmetry": 0.49, "Vzz_axis": "at 33° to its shortest bond (to P)", "isotope": "45Sc", "quadrupole_coupling_size_MHz": 8.55, "highest_NQR_line_MHz": 1.79}, "P": {"Vzz_1e21_V_per_m2": 2.51, "asymmetry": 0.43}}}, "structure": {"cell": {"a": 7.03, "b": 3.846, "c": 8.276}, "sites": [["Sc", "4c", 0.0374, 0.25, 0.1616], ["Sc", "4c", 0.1338, 0.25, 0.5642], ["P", "4c", 0.2491, 0.25, 0.866]], "relaxed_in": "r²SCAN", "starting_structure": "a calculated one from the Open Quantum Materials Database"}, "ground_state": {"method": "r²SCAN", "program": "dft", "energy_above_hull_meV_per_atom": 56, "magnetic_order": "ferromagnetic", "kind_of_order_is_decided_in_this_method": false}, "notes_on_the_results": {"notes": ["At P, a coarser mesh of k-points may change the gradient by up to a quarter, or by 0.04 × 10²¹ V/m² where it is small.", "The remaining notes are on the crystal's structure and ground state.", "Another structure of this formula, one built by analogy with a form of Sc₂Sb, in space group P4/nmm, lies 21 meV per atom below the crystal.", "The magnetic order is undecided, since the lowest states are too close to rank with confidence. DFT often gives a metal weak moments that the real one lacks, so this one's may not be real."]}, "run_times": {"this_property": ["r²SCAN single point with electric field gradients, 2 runs (12 atoms, spin-polarised): 35 s (396 k-points) and 40 s (840 k-points) on 16 vCPUs (Intel Xeon)."]}}